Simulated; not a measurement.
{"material": "TiN(001) on Al₂O₃(100) (β-gallia structure)", "family": "metal films on oxides and halides", "design": {"metal": "TiN(001)", "substrate": "theta-Al2O3(100)"}, "interface": "TiN(001) on Al₂O₃(100) (β-gallia structure)", "metal_structure": "rock salt", "model": "A clean film on a clean face, at 0 K. It is strained to a common cell with at least six of its atoms to a layer, and never to a smaller one or a multiple of that, even where the two lattices match, so it usually meets the face at many different sites. The work of adhesion is the work to part them, or twice the metal's surface energy if that is less. The contact angle follows from it by the Young–Dupré equation.", "method": "r²SCAN+rVV10 with PAW at 450 eV, in the DFT code. The learned potential PET-MAD searched for the face's reconstruction and the film's placing, and DFT relaxed the lowest that it found, with the ceramic's lower half held and the film's outer layers rigid. There is no dipole correction. Each material's crystal and surface energy, and an insulator's band edges, were calculated once beforehand, and aren't among this design's timed runs.", "check_against_measurements": {"summary": "The work of adhesion was compared with published wetting, mostly read at second hand (Harding 1970, Ogino 1973, Li 1992, Gladkikh 2015, and others). Nearly all is of liquid drops, whose works were divided by 0.78, the median ratio of the liquids' measured tensions to the calculated surface energies. On 46 pairs, changes were 0.73 J/m² off, against 0.84 for predicting none, but changes of substrate alone were no better than predicting none, and Fe, Co and Ni on silica came out about 1 J/m² too low. So the least change is supported only for a change of metal. A single contact angle, fitted to all pairs, does better, at 0.60. Pairs that reacted in the laboratory were left out, though some are allowed here, such as Ti on MgO. The angle was not scored, and the height and the barrier are unchecked. Three pairs that were found later, on Y₂O₃ and BaTiO₃, were missed by 0.4 to 0.6 J/m², and leave those figures nearly as they are. Only 16 of the listed crystals were compared, so the rest are unchecked, as are films of Sb, Bi and compounds.", "properties": {"work of adhesion": {"bar": "missed, with an error in a change of 0.73 J/m² where at most 0.45 was allowed, and 73% of signs right where 80% were needed", "least_change_taken_as_resolved": "0.8 J/m²"}}, "failed": {"a work of adhesion's change between two substrates": "an error in a change of 0.68 J/m², against a bar of 0.45 and 0.60 for predicting no change"}}, "known_limit": "The work to part is the strained film's, while the metal's surface energy is the unstrained one. The contact angle, the cap on the work of adhesion and any interface energy therefore mix the two, and may be biased where the strain changes the film's area by over 5%, as it does in this cell. The size of that bias wasn't calculated.", "warnings": ["The film is perfectly ordered, and none of its elements is let gather at a face. Its contact angle is only formal."], "work_of_adhesion_J_per_m2": 0.5, "work_to_part_J_per_m2": 0.5, "work_to_part_before_sides_relax_J_per_m2": 0.54, "work_to_part_by_PET_MAD_J_per_m2": 0.22, "given_back_as_sides_relax_J_per_m2": {"film": 0.02, "ceramic": 0.02}, "contact_angle_degrees": 136, "metal_surface_energy_J_per_m2": 1.78, "ceramic_surface_energy_mean_of_both_faces_J_per_m2": 1.01, "first_layer_above_highest_ceramic_atom_angstrom": 2.91, "first_layer_to_nearest_ceramic_atom": {"N–O": {"least_angstrom": 3.03, "mean_angstrom": 3.16, "film_atoms": 10, "film_atoms_near_the_least": 9, "near_means_within_angstrom": 0.35}, "N–Al": {"least_angstrom": 2.97, "mean_angstrom": 3.54, "film_atoms": 10, "film_atoms_near_the_least": 1, "near_means_within_angstrom": 0.35}, "Ti–O": {"least_angstrom": 2.95, "mean_angstrom": 3.27, "film_atoms": 10, "film_atoms_near_the_least": 4, "near_means_within_angstrom": 0.35}, "Ti–Al": {"least_angstrom": 3.43, "mean_angstrom": 3.7, "film_atoms": 10, "film_atoms_near_the_least": 4, "near_means_within_angstrom": 0.35}}, "in_the_top_angstrom_of_a_cell_of_the_bare_face": "2 O and 2 Al", "area_angstrom2": 81.5, "film_principal_strains": [-0.0277, -0.0609], "angle_as_laid_between_film_shortest_in_plane_bond_and_face_shortest_repeat_degrees": 7.9, "k_mesh": [4, 2, 1], "electron_barrier_with_HSE06_edges_eV": 1.43, "ceramic_HSE06_gap_on_its_mesh_eV": 6.62, "barrier_range_over_the_middle_atoms_eV": 0.22, "barrier_definition": "The bulk's HSE06 conduction edge, lined up on the electrostatic potential at the slab's middle atoms, less the slab's r²SCAN+rVV10 Fermi level. The range is the span of those atoms' line-ups. That span is between single sites of a thin, relaxed slab, and isn't the mean's error. In 173 test designs the innermost atoms alone moved the mean by at most about 0.25 eV.", "bulk_HSE06_and_r2SCAN_edges_seconds_on_16_CPUs": 48, "crystals": ["Al₂O₃ is indexed in C2/m, with a = 11.780 Å, b = 2.905 Å, c = 5.611 Å, β = 104.1°, as DFT relaxed it. It started from the Crystallography Open Database's entry 1200005, which PET-MAD relaxed first."], "structure_relaxed_by_PET_MAD": {"cell_angstrom": [[2.905, 5.611, 0.0], [-11.619, 5.611, 0.0], [0.0, 0.0, 30.165]], "elements": ["O", "O", "O", "O", "O", "O", "O", "O", "O", "O", "Al", "Al", "Al", "Al", "Al", "Al", "Al", "Al", "Al", "Al", "O", "O", "O", "O", "O", "O", "O", "O", "O", "O", "Al", "Al", "Al", "Al", "Al", "Al", "Al", "Al", "Al", "Al", "O", "O", "O", "O", "O", "O", "O", "O", "O", "O", "O", "O", "O", "O", "O", "O", "O", "O", "O", "O", "Al", "Al", "Al", "Al", "Al", "Al", "Al", "Al", "Al", "Al", "O", "O", "O", "O", "O", "O", "O", "O", "O", "O", "Al", "Al", "Al", "Al", "Al", "Al", "Al", "Al", "Al", "Al", "O", "O", "O", "O", "O", "O", "O", "O", "O", "O", "Ti", "Ti", "Ti", "Ti", "Ti", "Ti", "Ti", "Ti", "Ti", "Ti", "N", "N", "N", "N", "N", "N", "N", "N", "N", "N", "Ti", "Ti", "Ti", "Ti", "Ti", "Ti", "Ti", "Ti", "Ti", "Ti", "N", "N", "N", "N", "N", "N", "N", "N", "N", "N", "Ti", "Ti", "Ti", "Ti", "Ti", "Ti", "Ti", "Ti", "Ti", "Ti", "N", "N", "N", "N", "N", "N", "N", "N", "N", "N", "Ti", "Ti", "Ti", "Ti", "Ti", "Ti", "Ti", "Ti", "Ti", "Ti", "N", "N", "N", "N", "N", "N", "N", "N", "N", "N"], "positions_angstrom": [[-8.714, 8.298, 5.5], [-5.81, 8.298, 5.5], [-2.905, 8.298, 5.5], [0.0, 2.686, 5.5], [-2.905, 2.686, 5.5], [-8.714, 5.85, 5.529], [-5.81, 5.85, 5.529], [-2.905, 5.85, 5.529], [0.0, 0.238, 5.529], [0.0, 5.85, 5.529], [-7.262, 7.078, 5.748], [-4.357, 7.078, 5.748], [-1.452, 7.078, 5.748], [-10.167, 7.078, 5.748], [-1.452, 1.467, 5.748], [-8.715, 9.872, 6.349], [-8.715, 4.261, 6.349], [-5.81, 4.261, 6.349], [-0.0, 4.261, 6.349], [-2.905, 4.261, 6.349], [-7.262, 9.852, 7.364], [-7.262, 4.24, 7.364], [-4.357, 4.24, 7.364], [1.452, 4.24, 7.364], [-1.453, 4.24, 7.364], [-7.262, 7.108, 7.562], [-4.357, 7.108, 7.562], [-1.453, 7.108, 7.562], [-10.167, 7.108, 7.562], [-1.453, 1.496, 7.562], [-8.715, 7.07, 8.522], [-5.81, 7.07, 8.522], [-2.905, 7.07, 8.522], [-0.0, 1.459, 8.522], [-2.905, 1.459, 8.522], [-7.262, 9.95, 9.262], [-7.262, 4.338, 9.262], [-4.357, 4.338, 9.262], [1.452, 4.338, 9.262], [-1.452, 4.338, 9.262], [-8.714, 11.127, 9.298], [-8.714, 5.516, 9.298], [-5.81, 5.516, 9.298], [0.0, 5.516, 9.298], [-2.905, 5.516, 9.298], [-8.714, 8.594, 9.436], [-5.81, 8.594, 9.436], [-5.81, 2.982, 9.436], [0.0, 2.982, 9.436], [-2.905, 2.982, 9.436], [-7.259, 9.774, 11.205], [-7.261, 4.164, 11.214], [-4.357, 4.167, 11.212], [1.454, 4.165, 11.207], [-1.455, 4.164, 11.207], [-7.261, 7.269, 11.339], [-4.358, 7.274, 11.345], [-1.454, 7.272, 11.324], [-10.161, 7.272, 11.336], [-1.452, 1.66, 11.333], [-8.709, 8.441, 11.367], [-5.811, 8.44, 11.372], [-5.808, 2.83, 11.37], [0.002, 2.828, 11.359], [-2.908, 2.828, 11.365], [-7.258, 5.704, 12.092], [-4.356, 5.706, 12.092], [-1.452, 5.707, 12.074], [-10.161, 5.704, 12.078], [1.455, 5.706, 12.082], [-8.716, 5.659, 13.074], [-5.807, 5.667, 13.076], [-2.897, 5.677, 13.072], [0.007, 0.046, 13.063], [-0.003, 5.681, 13.062], [-8.702, 8.541, 13.295], [-5.818, 8.54, 13.305], [-5.799, 2.914, 13.303], [0.002, 2.925, 13.267], [-2.916, 2.914, 13.291], [-7.264, 8.508, 14.311], [-4.356, 8.51, 14.284], [-4.354, 2.902, 14.308], [1.449, 2.9, 14.261], [-1.448, 2.899, 14.258], [-8.714, 5.694, 14.879], [-5.806, 5.695, 14.889], [-2.898, 5.696, 14.876], [-0.002, 0.081, 14.866], [0.006, 5.698, 14.865], [-7.269, 6.916, 15.134], [-4.367, 6.928, 15.122], [-1.446, 6.934, 15.189], [-10.169, 6.926, 15.091], [-1.438, 1.314, 15.097], [-7.264, 10.075, 15.22], [-7.247, 4.469, 15.149], [-4.346, 4.482, 15.158], [1.44, 4.472, 15.129], [-1.448, 4.47, 15.119], [3.212, 10.47, 18.363], [0.885, 8.792, 18.345], [-1.441, 7.108, 18.311], [-0.862, 11.031, 18.361], [-3.188, 9.35, 18.342], [-2.598, 13.283, 18.343], [-4.923, 11.602, 18.361], [-7.249, 9.913, 18.303], [-6.669, 13.842, 18.345], [2.623, 6.553, 18.365], [2.918, 8.512, 18.134], [0.592, 6.824, 18.138], [1.171, 10.756, 18.144], [-1.147, 9.071, 18.15], [-3.47, 7.389, 18.14], [-2.892, 11.318, 18.103], [-5.218, 9.634, 18.143], [-4.636, 13.564, 18.146], [-6.954, 11.88, 18.142], [2.339, 4.59, 18.139], [2.339, 4.582, 20.399], [2.915, 8.51, 20.407], [0.587, 6.827, 20.4], [1.172, 10.757, 20.398], [-1.153, 9.068, 20.402], [-3.473, 7.388, 20.399], [-2.895, 11.316, 20.39], [-5.222, 9.633, 20.4], [-4.636, 13.564, 20.4], [-6.96, 11.874, 20.397], [3.208, 10.474, 20.389], [0.883, 8.791, 20.377], [-1.441, 7.107, 20.366], [-0.86, 11.035, 20.388], [-3.184, 9.352, 20.377], [-2.602, 13.28, 20.377], [-4.926, 11.597, 20.388], [-7.249, 9.914, 20.363], [-6.668, 13.841, 20.378], [2.626, 6.546, 20.39], [3.207, 10.476, 22.552], [0.883, 8.793, 22.552], [-1.441, 7.11, 22.552], [-0.86, 11.038, 22.552], [-3.184, 9.354, 22.552], [-2.602, 13.282, 22.552], [-4.926, 11.599, 22.552], [-7.25, 9.915, 22.552], [-6.669, 13.843, 22.552], [2.626, 6.548, 22.552], [2.917, 8.512, 22.552], [0.593, 6.829, 22.552], [1.174, 10.757, 22.552], [-1.15, 9.074, 22.552], [-3.474, 7.39, 22.552], [-2.893, 11.318, 22.552], [-5.217, 9.635, 22.552], [-4.636, 13.563, 22.552], [-6.96, 11.879, 22.552], [2.336, 4.584, 22.552], [2.336, 4.584, 24.665], [2.917, 8.512, 24.665], [0.593, 6.829, 24.665], [1.174, 10.757, 24.665], [-1.15, 9.074, 24.665], [-3.474, 7.39, 24.665], [-2.893, 11.318, 24.665], [-5.217, 9.635, 24.665], [-4.636, 13.563, 24.665], [-6.96, 11.879, 24.665], [3.207, 10.476, 24.665], [0.883, 8.793, 24.665], [-1.441, 7.11, 24.665], [-0.86, 11.038, 24.665], [-3.184, 9.354, 24.665], [-2.602, 13.282, 24.665], [-4.926, 11.599, 24.665], [-7.25, 9.915, 24.665], [-6.669, 13.843, 24.665], [2.626, 6.548, 24.665]]}, "structure_relaxed_by_DFT": {"cell_angstrom": [[2.905, 5.611, 0.0], [-11.619, 5.611, 0.0], [0.0, 0.0, 30.165]], "elements": ["O", "O", "O", "O", "O", "O", "O", "O", "O", "O", "Al", "Al", "Al", "Al", "Al", "Al", "Al", "Al", "Al", "Al", "O", "O", "O", "O", "O", "O", "O", "O", "O", "O", "Al", "Al", "Al", "Al", "Al", "Al", "Al", "Al", "Al", "Al", "O", "O", "O", "O", "O", "O", "O", "O", "O", "O", "O", "O", "O", "O", "O", "O", "O", "O", "O", "O", "Al", "Al", "Al", "Al", "Al", "Al", "Al", "Al", "Al", "Al", "O", "O", "O", "O", "O", "O", "O", "O", "O", "O", "Al", "Al", "Al", "Al", "Al", "Al", "Al", "Al", "Al", "Al", "O", "O", "O", "O", "O", "O", "O", "O", "O", "O", "Ti", "Ti", "Ti", "Ti", "Ti", "Ti", "Ti", "Ti", "Ti", "Ti", "N", "N", "N", "N", "N", "N", "N", "N", "N", "N", "Ti", "Ti", "Ti", "Ti", "Ti", "Ti", "Ti", "Ti", "Ti", "Ti", "N", "N", "N", "N", "N", "N", "N", "N", "N", "N", "Ti", "Ti", "Ti", "Ti", "Ti", "Ti", "Ti", "Ti", "Ti", "Ti", "N", "N", "N", "N", "N", "N", "N", "N", "N", "N", "Ti", "Ti", "Ti", "Ti", "Ti", "Ti", "Ti", "Ti", "Ti", "Ti", "N", "N", "N", "N", "N", "N", "N", "N", "N", "N"], "positions_angstrom": [[-8.714, 8.298, 5.5], [-5.81, 8.298, 5.5], [-2.905, 8.298, 5.5], [0.0, 2.686, 5.5], [-2.905, 2.686, 5.5], [-8.714, 5.85, 5.529], [-5.81, 5.85, 5.529], [-2.905, 5.85, 5.529], [0.0, 0.238, 5.529], [0.0, 5.85, 5.529], [-7.262, 7.078, 5.748], [-4.357, 7.078, 5.748], [-1.452, 7.078, 5.748], [-10.167, 7.078, 5.748], [-1.452, 1.467, 5.748], [-8.715, 9.872, 6.349], [-8.715, 4.261, 6.349], [-5.81, 4.261, 6.349], [-0.0, 4.261, 6.349], [-2.905, 4.261, 6.349], [-7.262, 9.852, 7.364], [-7.262, 4.24, 7.364], [-4.357, 4.24, 7.364], [1.452, 4.24, 7.364], [-1.453, 4.24, 7.364], [-7.262, 7.108, 7.562], [-4.357, 7.108, 7.562], [-1.453, 7.108, 7.562], [-10.167, 7.108, 7.562], [-1.453, 1.496, 7.562], [-8.715, 7.07, 8.522], [-5.81, 7.07, 8.522], [-2.905, 7.07, 8.522], [-0.0, 1.459, 8.522], [-2.905, 1.459, 8.522], [-7.262, 9.95, 9.262], [-7.262, 4.338, 9.262], [-4.357, 4.338, 9.262], [1.452, 4.338, 9.262], [-1.452, 4.338, 9.262], [-8.714, 11.127, 9.298], [-8.714, 5.516, 9.298], [-5.81, 5.516, 9.298], [0.0, 5.516, 9.298], [-2.905, 5.516, 9.298], [-8.714, 8.594, 9.436], [-5.81, 8.594, 9.436], [-5.81, 2.982, 9.436], [0.0, 2.982, 9.436], [-2.905, 2.982, 9.436], [-7.26, 9.773, 11.194], [-7.26, 4.166, 11.204], [-4.358, 4.17, 11.202], [1.453, 4.165, 11.194], [-1.456, 4.166, 11.194], [-7.261, 7.257, 11.325], [-4.36, 7.265, 11.331], [-1.456, 7.266, 11.306], [-10.163, 7.262, 11.315], [-1.453, 1.652, 11.312], [-8.71, 8.432, 11.388], [-5.812, 8.433, 11.393], [-5.81, 2.825, 11.392], [0.0, 2.821, 11.377], [-2.909, 2.823, 11.386], [-7.256, 5.701, 12.118], [-4.362, 5.706, 12.117], [-1.455, 5.707, 12.088], [-10.163, 5.701, 12.093], [1.453, 5.704, 12.095], [-8.719, 5.656, 13.075], [-5.809, 5.668, 13.096], [-2.898, 5.681, 13.073], [0.004, 0.042, 13.062], [-0.004, 5.686, 13.06], [-8.708, 8.533, 13.278], [-5.823, 8.534, 13.286], [-5.799, 2.913, 13.284], [-0.001, 2.921, 13.248], [-2.915, 2.914, 13.274], [-7.268, 8.5, 14.306], [-4.358, 8.511, 14.277], [-4.353, 2.912, 14.305], [1.443, 2.898, 14.261], [-1.447, 2.902, 14.258], [-8.724, 5.689, 14.897], [-5.809, 5.696, 14.944], [-2.895, 5.704, 14.894], [-0.006, 0.075, 14.883], [0.004, 5.707, 14.882], [-7.278, 6.913, 15.123], [-4.364, 6.934, 15.104], [-1.445, 6.945, 15.166], [-10.175, 6.922, 15.069], [-1.434, 1.317, 15.079], [-7.269, 10.067, 15.194], [-7.254, 4.465, 15.13], [-4.341, 4.487, 15.147], [1.432, 4.472, 15.109], [-1.447, 4.476, 15.094], [3.213, 10.464, 18.207], [0.885, 8.792, 18.196], [-1.443, 7.105, 18.149], [-0.875, 11.03, 18.2], [-3.19, 9.354, 18.186], [-2.597, 13.281, 18.187], [-4.913, 11.604, 18.199], [-7.249, 9.919, 18.144], [-6.672, 13.844, 18.196], [2.62, 6.56, 18.208], [2.916, 8.512, 18.029], [0.589, 6.822, 18.025], [1.166, 10.753, 18.034], [-1.149, 9.066, 18.064], [-3.472, 7.391, 18.041], [-2.894, 11.317, 17.914], [-5.22, 9.632, 18.049], [-4.637, 13.568, 18.06], [-6.952, 11.882, 18.028], [2.339, 4.59, 18.03], [2.337, 4.582, 20.23], [2.917, 8.512, 20.251], [0.591, 6.829, 20.229], [1.172, 10.755, 20.225], [-1.155, 9.07, 20.24], [-3.476, 7.389, 20.227], [-2.893, 11.317, 20.219], [-5.216, 9.634, 20.23], [-4.631, 13.564, 20.238], [-6.958, 11.879, 20.223], [3.207, 10.477, 20.257], [0.88, 8.792, 20.257], [-1.443, 7.107, 20.235], [-0.859, 11.035, 20.254], [-3.185, 9.352, 20.252], [-2.602, 13.282, 20.251], [-4.928, 11.599, 20.253], [-7.248, 9.916, 20.234], [-6.667, 13.842, 20.257], [2.626, 6.546, 20.257], [3.207, 10.476, 22.426], [0.883, 8.792, 22.426], [-1.441, 7.109, 22.426], [-0.86, 11.037, 22.426], [-3.184, 9.353, 22.426], [-2.603, 13.281, 22.426], [-4.926, 11.598, 22.426], [-7.25, 9.914, 22.426], [-6.669, 13.842, 22.426], [2.626, 6.548, 22.426], [2.916, 8.512, 22.426], [0.593, 6.828, 22.426], [1.174, 10.756, 22.426], [-1.15, 9.073, 22.426], [-3.474, 7.389, 22.426], [-2.893, 11.317, 22.426], [-5.217, 9.634, 22.426], [-4.636, 13.562, 22.426], [-6.96, 11.878, 22.426], [2.336, 4.584, 22.426], [2.336, 4.584, 24.538], [2.916, 8.512, 24.538], [0.593, 6.828, 24.538], [1.174, 10.756, 24.538], [-1.15, 9.073, 24.538], [-3.474, 7.389, 24.538], [-2.893, 11.317, 24.538], [-5.217, 9.634, 24.538], [-4.636, 13.562, 24.538], [-6.96, 11.878, 24.538], [3.207, 10.476, 24.538], [0.883, 8.792, 24.538], [-1.441, 7.109, 24.538], [-0.86, 11.037, 24.538], [-3.184, 9.353, 24.538], [-2.603, 13.281, 24.538], [-4.926, 11.598, 24.538], [-7.25, 9.914, 24.538], [-6.669, 13.842, 24.538], [2.626, 6.548, 24.538]]}, "run_times": ["search of a film's placings with PET-MAD (180 atoms): 90 s on 16 vCPUs (AMD EPYC).", "r²SCAN+rVV10 relaxation of a slab, 5 runs (80 to 180 atoms): 42 to 468 s each on 16 vCPUs (AMD EPYC).", "r²SCAN+rVV10 levels of a slab (180 atoms): 99 s on 16 vCPUs (AMD EPYC)."]}